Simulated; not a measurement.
{"series": "the reactions of one O vacancy (at O227, a vacancy of O) in a stack of amorphous Al₂O₃ on amorphous SiO₂, by the reagent", "what_changes": "the reagent", "about": "These values are gathered from the members' own records, and the series may have further members that aren't given here. A pair of members is compared in the methods that have both. The methods disagree on it if two put it in opposite orders, each by more than any stated margin, and it's otherwise too close to tell if one is within that margin. Signs are counted likewise. A percentage is null where the mean size is within the margin. Agreement between methods doesn't show that they're right.", "quantities": [{"quantity": "the barrier from the start, in eV", "methods_and_checks": [{"for": ["H that leaves"], "about": "Plane-wave PAW DFT, with waves that fade out about a cutoff of 510 eV and end at 561, the one k-point (¼, ¼, ¼) and 0.01 eV of Gaussian smearing. A learned potential proposed each route, and r²SCAN and HSE06 each relaxed its ends and its elastic band, unless a member's note says otherwise. The other hybrids are single points on HSE06's path, and the other functionals on r²SCAN's. Each member has its own lowest route, so the partner atoms can differ, as well as what the series changes. A route has a start and an end. Each is this route's own local minimum, with the reactants or the products side by side, and their lowest form can lie well under it. Against 10 measured activation energies of H₂'s reaction with dangling bonds and of the H's loss, with zero-point terms, HSE06 was 0.35 eV off on average (16% of their size). That missed our marks, but beat predicting no change between like cases. The others' mean misses were: HISS 0.36 eV (17%), r²SCAN 0.39 eV (18%). At the Si and Ge of a channel, its barriers counted from H₂ in the gas were on average 0.33 eV too low (21%), and its energies to free an H atom 0.48 eV too high (18%). Some of the measured barriers count from H₂ dissolved in the oxide, which could move that first error by 0.1 eV (6%) either way. Those are all in Si, SiGe, SiC or SiO₂, and no other material's, passivant's or step's energy was checked."}, {"for": ["H₂"], "about": "Plane-wave PAW DFT, with waves that fade out about a cutoff of 510 eV and end at 561, the one k-point (¼, ¼, ¼) and 0.01 eV of Gaussian smearing. A learned potential proposed each route, and r²SCAN and HSE06 each relaxed its ends and its elastic band, unless a member's note says otherwise. The other hybrids are single points on HSE06's path, and the other functionals on r²SCAN's. Each member has its own lowest route, so the partner atoms can differ, as well as what the series changes. A route has a start and an end. Each is this route's own local minimum, with the reactants or the products side by side, and their lowest form can lie well under it. A site alone was relaxed once from the clean stack's structure, with no search for lower forms. Against 10 measured activation energies of H₂'s reaction with dangling bonds and of the H's loss, with zero-point terms, HSE06 was 0.35 eV off on average (16% of their size). That missed our marks, but beat predicting no change between like cases. The others' mean misses were: HISS 0.36 eV (17%), r²SCAN 0.39 eV (18%). At the Si and Ge of a channel, its barriers counted from H₂ in the gas were on average 0.33 eV too low (21%), and its energies to free an H atom 0.48 eV too high (18%). Some of the measured barriers count from H₂ dissolved in the oxide, which could move that first error by 0.1 eV (6%) either way. Those are all in Si, SiGe, SiC or SiO₂, and no other material's, passivant's or step's energy was checked."}], "members": [{"member": "H that leaves", "note": "The step is H in the O vacancy → the vacancy + H on a nearby anion, in a cell of charge +1.", "HSE06": 2.3, "HISS": 2.58, "r²SCAN": 2.36}, {"member": "H₂", "note": "The step is the O vacancy + H₂ → 2 H on its cations. In r²SCAN another route's start, with the reactants placed otherwise, lies 0.97 eV under this one's, so the barrier from there is that much higher.", "HSE06": 0.41, "HISS": 0.39, "r²SCAN": 0.39, "r²SCAN+rVV10": 0.38, "RPBE": 0.62}], "agreement": {"margin": 0.05, "all methods": {"on_each_member's_sign": {"agree": 2, "disagree": 0}, "on_each_pair's_order": {"agree": 1, "disagree": 0}}, "HISS against HSE06": {"on_each_member's_sign": {"agree": 2, "disagree": 0}, "on_each_pair's_order": {"agree": 1, "disagree": 0}, "mean_difference": 0.13, "mean_absolute_difference_as_percent_of_the_mean_size": 11.1, "mean_absolute_difference_in_changes_between_members_as_percent_of_their_mean_size": 15.9}, "r²SCAN against HSE06": {"on_each_member's_sign": {"agree": 2, "disagree": 0}, "on_each_pair's_order": {"agree": 1, "disagree": 0}, "mean_difference": 0.02, "mean_absolute_difference_as_percent_of_the_mean_size": 3.0, "mean_absolute_difference_in_changes_between_members_as_percent_of_their_mean_size": 4.2}}}, {"quantity": "the reverse barrier, in eV", "methods_and_checks": [{"for": ["H that leaves"], "about": "Plane-wave PAW DFT, with waves that fade out about a cutoff of 510 eV and end at 561, the one k-point (¼, ¼, ¼) and 0.01 eV of Gaussian smearing. A learned potential proposed each route, and r²SCAN and HSE06 each relaxed its ends and its elastic band, unless a member's note says otherwise. The other hybrids are single points on HSE06's path, and the other functionals on r²SCAN's. Each member has its own lowest route, so the partner atoms can differ, as well as what the series changes. A route has a start and an end. Each is this route's own local minimum, with the reactants or the products side by side, and their lowest form can lie well under it. Against 10 measured activation energies of H₂'s reaction with dangling bonds and of the H's loss, with zero-point terms, HSE06 was 0.35 eV off on average (16% of their size). That missed our marks, but beat predicting no change between like cases. The others' mean misses were: HISS 0.36 eV (17%), r²SCAN 0.39 eV (18%). At the Si and Ge of a channel, its barriers counted from H₂ in the gas were on average 0.33 eV too low (21%), and its energies to free an H atom 0.48 eV too high (18%). Some of the measured barriers count from H₂ dissolved in the oxide, which could move that first error by 0.1 eV (6%) either way. Those are all in Si, SiGe, SiC or SiO₂, and no other material's, passivant's or step's energy was checked."}, {"for": ["H₂"], "about": "Plane-wave PAW DFT, with waves that fade out about a cutoff of 510 eV and end at 561, the one k-point (¼, ¼, ¼) and 0.01 eV of Gaussian smearing. A learned potential proposed each route, and r²SCAN and HSE06 each relaxed its ends and its elastic band, unless a member's note says otherwise. The other hybrids are single points on HSE06's path, and the other functionals on r²SCAN's. Each member has its own lowest route, so the partner atoms can differ, as well as what the series changes. A route has a start and an end. Each is this route's own local minimum, with the reactants or the products side by side, and their lowest form can lie well under it. A site alone was relaxed once from the clean stack's structure, with no search for lower forms. Against 10 measured activation energies of H₂'s reaction with dangling bonds and of the H's loss, with zero-point terms, HSE06 was 0.35 eV off on average (16% of their size). That missed our marks, but beat predicting no change between like cases. The others' mean misses were: HISS 0.36 eV (17%), r²SCAN 0.39 eV (18%). At the Si and Ge of a channel, its barriers counted from H₂ in the gas were on average 0.33 eV too low (21%), and its energies to free an H atom 0.48 eV too high (18%). Some of the measured barriers count from H₂ dissolved in the oxide, which could move that first error by 0.1 eV (6%) either way. Those are all in Si, SiGe, SiC or SiO₂, and no other material's, passivant's or step's energy was checked."}], "members": [{"member": "H that leaves", "note": "The step is H in the O vacancy → the vacancy + H on a nearby anion, in a cell of charge +1.", "HSE06": 1.32, "HISS": 1.44, "r²SCAN": 1.2}, {"member": "H₂", "note": "The step is the O vacancy + H₂ → 2 H on its cations. In r²SCAN another route's start, with the reactants placed otherwise, lies 0.97 eV under this one's, so the barrier from there is that much higher.", "HSE06": 2.18, "HISS": 2.33, "r²SCAN": 2.23, "r²SCAN+rVV10": 2.21, "RPBE": 2.17}], "agreement": {"margin": 0.05, "all methods": {"on_each_member's_sign": {"agree": 2, "disagree": 0}, "on_each_pair's_order": {"agree": 1, "disagree": 0}}, "HISS against HSE06": {"on_each_member's_sign": {"agree": 2, "disagree": 0}, "on_each_pair's_order": {"agree": 1, "disagree": 0}, "mean_difference": 0.135, "mean_absolute_difference_as_percent_of_the_mean_size": 7.7, "mean_absolute_difference_in_changes_between_members_as_percent_of_their_mean_size": 3.5}, "r²SCAN against HSE06": {"on_each_member's_sign": {"agree": 2, "disagree": 0}, "on_each_pair's_order": {"agree": 1, "disagree": 0}, "mean_difference": -0.035, "mean_absolute_difference_as_percent_of_the_mean_size": 4.9, "mean_absolute_difference_in_changes_between_members_as_percent_of_their_mean_size": 19.8}}}, {"quantity": "the reaction energy, in eV", "methods_and_checks": [{"for": ["H that leaves"], "about": "Plane-wave PAW DFT, with waves that fade out about a cutoff of 510 eV and end at 561, the one k-point (¼, ¼, ¼) and 0.01 eV of Gaussian smearing. A learned potential proposed each route, and r²SCAN and HSE06 each relaxed its ends and its elastic band, unless a member's note says otherwise. The other hybrids are single points on HSE06's path, and the other functionals on r²SCAN's. Each member has its own lowest route, so the partner atoms can differ, as well as what the series changes. A route has a start and an end. Each is this route's own local minimum, with the reactants or the products side by side, and their lowest form can lie well under it. Against 10 measured activation energies of H₂'s reaction with dangling bonds and of the H's loss, with zero-point terms, HSE06 was 0.35 eV off on average (16% of their size). That missed our marks, but beat predicting no change between like cases. The others' mean misses were: HISS 0.36 eV (17%), r²SCAN 0.39 eV (18%). At the Si and Ge of a channel, its barriers counted from H₂ in the gas were on average 0.33 eV too low (21%), and its energies to free an H atom 0.48 eV too high (18%). Some of the measured barriers count from H₂ dissolved in the oxide, which could move that first error by 0.1 eV (6%) either way. Those are all in Si, SiGe, SiC or SiO₂, and no other material's, passivant's or step's energy was checked."}, {"for": ["H₂"], "about": "Plane-wave PAW DFT, with waves that fade out about a cutoff of 510 eV and end at 561, the one k-point (¼, ¼, ¼) and 0.01 eV of Gaussian smearing. A learned potential proposed each route, and r²SCAN and HSE06 each relaxed its ends and its elastic band, unless a member's note says otherwise. The other hybrids are single points on HSE06's path, and the other functionals on r²SCAN's. Each member has its own lowest route, so the partner atoms can differ, as well as what the series changes. A route has a start and an end. Each is this route's own local minimum, with the reactants or the products side by side, and their lowest form can lie well under it. A site alone was relaxed once from the clean stack's structure, with no search for lower forms. Against 10 measured activation energies of H₂'s reaction with dangling bonds and of the H's loss, with zero-point terms, HSE06 was 0.35 eV off on average (16% of their size). That missed our marks, but beat predicting no change between like cases. The others' mean misses were: HISS 0.36 eV (17%), r²SCAN 0.39 eV (18%). At the Si and Ge of a channel, its barriers counted from H₂ in the gas were on average 0.33 eV too low (21%), and its energies to free an H atom 0.48 eV too high (18%). Some of the measured barriers count from H₂ dissolved in the oxide, which could move that first error by 0.1 eV (6%) either way. Those are all in Si, SiGe, SiC or SiO₂, and no other material's, passivant's or step's energy was checked."}], "members": [{"member": "H that leaves", "note": "The step is H in the O vacancy → the vacancy + H on a nearby anion, in a cell of charge +1.", "HSE06": 0.98, "HISS": 1.15, "r²SCAN": 1.16}, {"member": "H₂", "note": "The step is the O vacancy + H₂ → 2 H on its cations. In r²SCAN another route's start, with the reactants placed otherwise, lies 0.97 eV under this one's, so the barrier from there is that much higher.", "HSE06": -1.77, "HISS": -1.94, "r²SCAN": -1.83, "r²SCAN+rVV10": -1.82, "RPBE": -1.55}], "agreement": {"margin": 0.05, "all methods": {"on_each_member's_sign": {"agree": 2, "disagree": 0}, "on_each_pair's_order": {"agree": 1, "disagree": 0}}, "HISS against HSE06": {"on_each_member's_sign": {"agree": 2, "disagree": 0}, "on_each_pair's_order": {"agree": 1, "disagree": 0}, "mean_difference": 0.0, "mean_absolute_difference_as_percent_of_the_mean_size": 12.4, "mean_absolute_difference_in_changes_between_members_as_percent_of_their_mean_size": 12.4}, "r²SCAN against HSE06": {"on_each_member's_sign": {"agree": 2, "disagree": 0}, "on_each_pair's_order": {"agree": 1, "disagree": 0}, "mean_difference": 0.06, "mean_absolute_difference_as_percent_of_the_mean_size": 8.7, "mean_absolute_difference_in_changes_between_members_as_percent_of_their_mean_size": 8.7}}}]}